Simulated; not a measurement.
{"formula": "Y2Au5Al8Si2", "space_group": "Cmmm", "property": "Mössbauer parameters", "of": {"nucleus": "197Au"}, "method": {"name": "r²SCAN", "program": "dft", "known_error": "Those of linear gold(I) were 11 to 38% too small, and those of square-planar gold(III) up to 1.9 mm/s off, most of all where the measured one is near zero."}, "notes": ["Spin–orbit coupling is left out, which can move the gradients at and beside Au. In our tests it moved some heavy elements' by next to nothing, and Bi's in Bi₂Se₃ by over half.", "The line was fitted to shifts from −1.47 to +2.45 mm/s, so one outside that range may be further off."], "caution": "Some of these results are doubtful; see the notes after them.", "values": {"sites": {"Au1": {"isomer_shift_mm_per_s": null, "quadrupole_splitting_mm_per_s": -0.63, "Vzz_1e21_V_per_m2": -5.98, "asymmetry": 0.0, "Vzz_axis": "along b"}, "Au2": {"isomer_shift_mm_per_s": null, "quadrupole_splitting_mm_per_s": 0.45, "Vzz_1e21_V_per_m2": 4.23, "asymmetry": 0.09, "Vzz_axis": "along b"}, "Au3": {"isomer_shift_mm_per_s": null, "quadrupole_splitting_mm_per_s": -0.99, "Vzz_1e21_V_per_m2": -8.94, "asymmetry": 0.49, "Vzz_axis": "along b (towards a neighbouring Si)"}}}, "structure": {"cell": {"a": 4.201, "b": 36.169, "c": 4.185}, "sites": [["Y", "4i", 0, 0.2032, 0], ["Au", "2c", 0.5, 0, 0.5], ["Au", "4i", 0, 0.084, 0], ["Au", "4j", 0, 0.3324, 0.5], ["Al", "4i", 0, 0.3737, 0], ["Al", "4i", 0, 0.4576, 0], ["Al", "4j", 0, 0.0422, 0.5], ["Al", "4j", 0, 0.1267, 0.5], ["Si", "4j", 0, 0.2659, 0.5]], "relaxed_in": "r²SCAN", "starting_structure": "a guess, made by putting other elements into another crystal's structure, and relaxing or resizing it with learned potentials"}, "ground_state": {"method": "r²SCAN", "program": "dft", "energy_above_hull_meV_per_atom": 1, "magnetic_order": "none"}, "notes_on_the_results": {"notes": ["The parameters are for atoms at rest. Velocities are for the γ ray of 77.3 keV. The splitting has the sign of eQVzz, for the ground level's tabulated quadrupole moment Q of +547 mb (Stone, IAEA, INDC(NDS)-0833, 2021). A site's number counts its element's sites in the structure's order.", "At Au1 the isomer shift comes out as +5.74 mm/s.", "At Au1, a coarser mesh of k-points changes the quadrupole splitting by 0.10 mm/s.", "At Au2 the isomer shift comes out as +5.82 mm/s.", "At Au2, a coarser mesh of k-points changes the quadrupole splitting by 0.10 mm/s.", "At Au3 the isomer shift comes out as +5.05 mm/s.", "By Löwdin's projections in the DFT code, Au1's d orbitals hold 9.49 electrons, and dxy + dx²−y² − (dxz + dyz)/2 − dz² is +0.01, with z along the axis of Vzz; Au2's d orbitals hold 9.50 electrons, and dxy + dx²−y² − (dxz + dyz)/2 − dz² is 0.00, with z along the axis of Vzz; Au3's d orbitals hold 9.52 electrons, and dxy + dx²−y² − (dxz + dyz)/2 − dz² is +0.04, with z along the axis of Vzz. These counts move charge from anions to cations, so they compare only between sites with like neighbours, and to about 0.03 electron. A positive imbalance makes Vzz more positive, but uneven p orbitals, which aren't counted, often outweigh it.", "The isomer shift is against a source in Pt, from the density at the nucleus by a straight line that is fitted to the measured shifts of 12 sites. It misses those by nearly a fifth of their range, so the shift isn't given as a value."]}, "run_times": {"this_property": ["r²SCAN single point with electric field gradients (17 atoms, 675 k-points): 3.8 min on 4 vCPUs (Intel Xeon).", "r²SCAN single point with electric field gradients on a coarser k-mesh as a check (17 atoms, 288 k-points): 22 s on 4 vCPUs (AMD EPYC).", "r²SCAN single point (17 atoms, 288 k-points): 15 s on 16 vCPUs (AMD EPYC).", "Together these used 21 vCPU-minutes."]}}